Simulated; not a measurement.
{"formula": "Mg2Ir5GeB2", "space_group": "P4/mbm", "property": "surface energy and work function", "of": {"face": "(1 0 0)", "terminations": ["B, with Ir at 0.49 Å beneath it as cut", "Mg, with Ir at 0.36 Å beneath it as cut"]}, "method": {"name": "r²SCAN on a slab", "program": "dft", "known_error": "In our r²SCAN tests, work functions were 0.2 eV too low on average and up to 0.7 (37 faces of 16 crystals), and five elements' mean surface energies within 21% of measurement; compounds' are untested."}, "notes": ["The surface stress is rough: in our test on one face of a metal, it went from 0.8 to 1.9 N/m with the mesh and the thickness.", "The cut breaks 21.8 Mg–Ir (2.75 to 2.94 Å), 14.6 Ir–Ir (2.78 to 2.99 Å), 10.9 Mg–B (2.66 to 2.86 Å), 7.3 Ir–B (2.17 Å) and 7.3 Ir–Ge (2.57 Å) bonds per nm², for the two new faces together.", "The slab's two sides differ, so its energy and stress are their means, and any pair of numbers is in the order of the terminations.", "The slab is bare and stoichiometric. A learned potential (PET-OMat) chose its cut and starting positions, from which r²SCAN relaxed it, with its middle held. A reconstruction may have been missed, and no other thickness was tried.", "The values leave out spin–orbit coupling."], "values": {"mean_surface_energy_J_per_m2": 2.17, "work_function_eV": [5.17, 4.64], "mean_tensile_surface_stress_averaged_over_directions_N_per_m": 1.9, "outer_atoms_move_out_from_slab_middle_A": [{"B": -0.43}, {"Mg": -0.19}]}, "structure": {"cell": {"a": 9.407, "c": 2.92}, "sites": [["Mg", "4g", 0.175, 0.675, 0], ["Ir", "2c", 0, 0.5, 0.5], ["Ir", "8j", 0.0727, 0.213, 0.5], ["Ge", "2a", 0, 0, 0], ["B", "4g", 0.375, 0.875, 0]], "relaxed_in": "r²SCAN", "starting_structure": "a calculated one from the Materials Project", "slab": {"atoms": 40, "thickness_A": 18.8, "surface_cell": {"a": 2.92, "b": 9.41, "gamma": 90.0}}}, "ground_state": {"method": "r²SCAN", "program": "dft", "energy_above_hull_meV_per_atom": 0, "magnetic_order": "none"}, "run_times": {"this_property": ["The learned potential PET-OMat, first guess at the structure, which DFT may not use (20 atoms): 10 s on 4 vCPUs (Intel Xeon).", "The learned potential PET-OMat, screening and relaxations of candidate slabs, 3 runs (at most 112 atoms): from 39 s (1 face) to 2.4 min (9 faces) on 16 vCPUs (AMD EPYC), summing to 4.0 min.", "r²SCAN relaxation in a fixed cell, 4 runs (cell with vacuum): from 73 s (40 atoms, 52 k-points, 4 steps) to 3.3 min (60 atoms, 26 k-points, 8 steps) on 16 vCPUs (AMD EPYC), summing to 8.2 min.", "r²SCAN single point, 7 runs: from 41 s (20 atoms, 798 k-points) to 2.0 min (60 atoms, 57 k-points, cell with vacuum) on 16 vCPUs (AMD EPYC), summing to 9.8 min.", "Together these used 5.9 vCPU-hours.", "These runs were for 4 cuts of its faces together."]}}